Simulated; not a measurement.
{"formula": "Tl2HgGeTe4", "space_group": "I-42m", "property": "Seebeck coefficient against doping and temperature", "of": {"carriers": "holes"}, "method": {"name": "Boltzmann equation at a constant relaxation time, on r²SCAN's bands with spin–orbit coupling and without rVV10", "program": "The DFT code and BoltzTraP2 26.3.1", "known_error": "In our tests on six undoped semimetals at 300 K, it had the wrong sign in four, and missed the measured coefficients by 9 to 177 μV/K. In later tests with the DFT code on ScAs and WSi₂, whose bands overlap by over 1 eV, it had the right signs, and missed their small coefficients by up to 7 μV/K. In our tests on 18 doped crystals with gaps under 1 eV in r²SCAN, it missed 76 measured coefficients by 24 μV/K in the median, and nine in ten by under 100."}, "notes": ["BoltzTraP2 interpolated the bands from 221 k-points that symmetry leaves distinct, and misses further points near the edges by about 1 meV.", "The undoped values hang on the gap, and the coefficient above all on the assumption that electrons and holes have the same relaxation time.", "Each mass is that of one parabolic band with as many holes and the same conductivity or Seebeck coefficient. Those are of the holes alone, and count the undoped crystal's own among them.", "The values without an axis are for grains of all orientations side by side.", "While one sign of carrier conducts, the coefficient depends on how the relaxation time changes with energy, and not on its length. The second set of values has scattering in proportion to the density of states, which in doped crystals missed measurements by more, nearly always falling short, and sometimes had the wrong sign.", "Doping only moves the Fermi level in the static crystal's bands, which is crude at 10²¹ per cm³. Phonon drag and polarons are left out, and whether the crystal can be so doped or so heated isn't calculated.", "The remaining notes are on the crystal's structure and ground state.", "The ground state's two gaps alone don't show whether spin–orbit coupling has inverted the bands."], "caution": "Some of these results are doubtful; see the notes after them.", "values": {"net_doping_per_cm3": [1e+18, 1e+19, 1e+20, 1e+21], "seebeck_coefficient_microvolt_per_K": {"300 K": [-57, 208, 77, 47], "600 K": [-128, -34, 133, 77], "900 K": [-128, -104, 103, 104]}, "seebeck_coefficient_with_scattering_by_density_of_states_microvolt_per_K": {"300 K": [-162, 138, 41, -44], "600 K": [-141, -104, 61, -36], "900 K": [-111, -107, -11, -20]}, "seebeck_coefficient_by_axis_microvolt_per_K": {"a": {"300 K": [14, 213, 73, 29], "600 K": [-86, 14, 126, 46], "900 K": [-99, -73, 105, 71]}, "c": {"300 K": [-272, 167, 105, 84], "600 K": [-223, -175, 174, 133], "900 K": [-186, -171, 96, 161]}}, "conductivity_over_relaxation_time_1e18_per_ohm_m_s": {"300 K": [0.22, 0.57, 4.8, 24], "600 K": [1.7, 1.5, 4.3, 22], "900 K": [4.1, 3.9, 4.4, 20]}, "conductivity_over_relaxation_time_by_axis_1e18_per_ohm_m_s": {"a": {"300 K": [0.25, 0.78, 6.3, 24], "600 K": [1.7, 1.7, 5.5, 22], "900 K": [4.2, 4.0, 5.1, 19]}, "c": {"300 K": [0.16, 0.17, 1.8, 24], "600 K": [1.6, 1.1, 2.0, 24], "900 K": [4.0, 3.6, 3.0, 23]}}, "undoped_seebeck_coefficient_microvolt_per_K": {"300 K": -166, "600 K": -136, "900 K": -130}, "undoped_seebeck_coefficient_with_scattering_by_density_of_states_microvolt_per_K": {"300 K": -212, "600 K": -143, "900 K": -112}, "undoped_seebeck_coefficient_by_axis_microvolt_per_K": {"a": {"300 K": -108, "600 K": -96, "900 K": -102}, "c": {"300 K": -300, "600 K": -225, "900 K": -188}}, "undoped_conductivity_over_relaxation_time_1e18_per_ohm_m_s": {"300 K": 0.26, "600 K": 1.7, "900 K": 4.2}, "undoped_conductivity_over_relaxation_time_by_axis_1e18_per_ohm_m_s": {"a": {"300 K": 0.27, "600 K": 1.8, "900 K": 4.2}, "c": {"300 K": 0.23, "600 K": 1.6, "900 K": 4.1}}, "undoped_carriers_of_each_sign_per_cm3": {"300 K": 1.1e+18, "600 K": 8.8e+18, "900 K": 2.7e+19}, "fermi_level_below_the_valence_band_top_eV": {"300 K": [-0.05, 0.0, 0.11, 0.38], "600 K": [-0.07, -0.04, 0.09, 0.35], "900 K": [-0.08, -0.06, 0.04, 0.31]}, "conductivity_mass_in_electron_masses": {"300 K": [0.5, 0.51, 0.59, 1.2], "600 K": [0.59, 0.6, 0.67, 1.3], "900 K": [0.75, 0.75, 0.82, 1.4]}, "seebeck_mass_in_electron_masses": {"300 K": [0.6, 0.59, 0.57, 1.6], "600 K": [0.6, 0.6, 0.62, 1.3], "900 K": [0.7, 0.7, 0.74, 1.3]}, "highest_power_factor_over_relaxation_time_1e10_W_per_m_K2_s": {"300 K": 5.3, "600 K": 13, "900 K": 22}, "doping_at_that_power_factor_per_cm3": {"300 K": 1e+21, "600 K": 1e+21, "900 K": 1e+21}, "seebeck_coefficient_at_that_power_factor_microvolt_per_K": {"300 K": 47, "600 K": 77, "900 K": 104}, "with_a_coefficient_of_at_least_100_microvolt_per_K": {"highest_power_factor_over_relaxation_time_1e10_W_per_m_K2_s": {"300 K": 3.5, "600 K": 8.2}, "doping_at_that_power_factor_per_cm3": {"300 K": 3e+19, "600 K": 2e+20}, "seebeck_coefficient_at_that_power_factor_microvolt_per_K": {"300 K": 139, "600 K": 100}}, "gap_of_these_bands_eV": 0.1}, "structure": {"cell": {"a": 8.421, "c": 7.121}, "sites": [["Tl", "4c", 0, 0.5, 0], ["Hg", "2a", 0, 0, 0], ["Ge", "2b", 0, 0, 0.5], ["Te", "8i", 0.1749, 0.1749, 0.2763]], "relaxed_in": "r²SCAN+rVV10", "starting_structure": "a measured one from the Crystallography Open Database"}, "ground_state": {"method": "r²SCAN+rVV10", "program": "dft", "energy_above_hull_meV_per_atom": 0, "magnetic_order": "none"}, "notes_on_the_results": {"notes": ["The undoped crystal's own electrons and holes change the coefficient by 10 μV/K or more up to 10¹⁹ per cm³ at 300 K, up to 10²⁰ at 600 K and up to 10²⁰ at 900 K, and the second set's often at heavier doping and lower temperature too. Those values, of which some even have their sign reversed, hang on the gap, and on giving electrons and holes the same relaxation time. r²SCAN usually makes a gap too narrow. HSE06 gives these bands a gap of 0.32 eV.", "The bands have a gap of 0.10 eV, against a gap of 0.18 eV without spin–orbit coupling. A narrow gap or an overlap can change much with the method, and these results with it.", "Within 0.3 eV of their top, the valence bands have maxima at the zone-boundary point k = (1, 0, 0) (one valley). Here k is in the reciprocal axes of the conventional cell. Valleys with a barrier of under 15 meV between them count as one.", "The highest power factor is sought among the dopings of 10¹⁷ to 10²¹ per cm³ that give the coefficient the carriers' own sign, and leave the Fermi level within 0.5 eV of the gap. At 300, 600 and 900 K it is still rising at one of those limits. At 300 and 600 K its coefficient is under 100 μV/K in size, so the carriers' own conduction of heat would leave a poor thermoelectric.", "The remaining notes are on the crystal's structure and ground state.", "In r²SCAN+rVV10, a gap as narrow as this crystal's is often half the real one, or less."]}, "run_times": {"this_property": ["r²SCAN single point, 2 runs (8 atoms): 9 s (32 k-points) and 23 s (192 k-points) on 4 vCPUs (AMD EPYC).", "r²SCAN single point with band energies, 3 runs (8 atoms, 5×5×5 k-mesh): from 19 s (bands at 10 k-points) to 35 s (bands at 60 k-points) on 4 vCPUs (AMD EPYC), summing to 76 s.", "r²SCAN+SOC single point with band energies, 4 runs (8 atoms, 72 k-points): from 25 s (bands at 27 k-points) to 40 s (bands at 35 k-points) on 16 vCPUs (Intel Xeon), summing to 2.4 min.", "BoltzTraP2, band interpolation and Boltzmann transport (8 atoms, 12 bands, 221 irreducible k-points): 8 s on 4 vCPUs (AMD EPYC).", "BoltzTraP2, band interpolation and search for valleys (8 atoms, 12 bands, 221 irreducible k-points): 5 s on 4 vCPUs (AMD EPYC).", "Together these used 46 vCPU-minutes."]}}